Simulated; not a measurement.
{"formula": "ZnAlPSe", "space_group": "R3m", "property": "spin–orbit splittings at the band edges", "method": {"name": "r²SCAN with spin–orbit coupling", "program": "dft", "known_error": "In our tests on 11 semiconductors with no atom heavier than tellurium, r²SCAN's split-off energies were typically 5% under the measured ones (in Carrier and Wei, arXiv:cond-mat/0403409), while its gaps are usually too narrow, and its spin splittings have had only one test against measurement (Sakano et al., arXiv:1205.3005)."}, "notes": ["The bands, and so the gap, were made self-consistent with spin–orbit coupling, with no atom moved.", "Coordinates of k are in the reciprocal axes of the conventional cell.", "The remaining notes are on the crystal's structure and ground state.", "The gap in r²SCAN is typically 20 to 30% too narrow, by our tests."], "structure": {"cell": {"a": 3.924, "c": 19.339}, "sites": [["Zn", "3a", 0, 0, 0], ["Al", "3a", 0, 0, 0.4908], ["P", "3a", 0, 0, 0.1207], ["Se", "3a", 0, 0, 0.6171]], "relaxed_in": "r²SCAN", "starting_structure": "a calculated one, made by putting other elements into a structure from the Materials Project or the Crystallography Open Database and relaxing it with the learned potential PET-OMat"}, "values": {"r²SCAN_gap_without_the_coupling_eV": 2.49, "r²SCAN_gap_with_the_coupling_eV": 2.41, "valence_top_at": "Γ", "conduction_bottom_at": "zone-boundary point k = (0, 0.5, 1)", "valence_split_off_energy_eV": 0.21, "valence_spin_splitting_meV": 0, "valence_spin_splitting_coefficient_α_eV_Å": "under 0.05", "conduction_spin_splitting_meV": 0, "conduction_spin_splitting_coefficient_α_eV_Å": "under 0.05"}, "ground_state": {"method": "r²SCAN", "program": "dft", "energy_above_hull_meV_per_atom": 9, "magnetic_order": "none"}, "notes_on_the_results": {"notes": ["Without the coupling, the valence edge at Γ has three levels within 54 meV. With it, the second pair of levels there lies 40 meV lower than the first, and the third 231 meV lower. That fits one threefold level which the crystal field has split, with a split-off energy of 207 meV, though the levels' orbitals weren't examined.", "Without the coupling, the conduction edge isn't a threefold level that lies clear of the other bands, so it gets no split-off energy.", "Spins at the valence edge: the band's two branches lie within 1 meV of each other. Near Γ they have no splitting that is linear in k, or one with a coefficient under 0.05 eV Å.", "Spins at the conduction edge: the band's two branches lie within 1 meV of each other. Near the zone-boundary point k = (0, 0.5, 1) they have no splitting that is linear in k, or one with a coefficient under 0.05 eV Å."]}, "run_times": {"this_property": ["r²SCAN+SOC single point with band energies (4 atoms, 108 k-points, with a search for the band edges): 16 s on 16 vCPUs (AMD EPYC)."]}}